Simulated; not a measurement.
{"formula": "ScPtIn2", "space_group": "Cmcm", "property": "orbital make-up of the electronic states", "method": {"name": "r²SCAN, with Löwdin's projections of the states", "program": "our DFT code", "known_error": "In our tests on 61 crystals, our DFT code and VASP agreed within 0.05 eV on a centre and 1 point on a share nine times in ten, but another choice of orbitals often changes a share by 10 to 60% of itself, and typically moves a centre by 0.1 eV, or by 0.3 for an early metal's d and 0.7 for a metal's p."}, "notes": ["Our DFT code projects the states on free atoms' orbitals, made orthogonal by Löwdin's method, and our own script averages over energy, so counts and shares are approximate.", "A shell's centre is the mean energy of the middle 80% of its filled states, over all its element's atoms, and its marks are the means around their 10% and 90% points. Its count includes its share of the bonds, so a formally empty shell has one too.", "Energies are from the Fermi level, and states are counted down to −12 eV, or −17 for Sc 3d, In 5s and In 5p. A shell may have gaps between its marks, so its centre is a mean and needn't be a level. Weight in a distant band can pull a mark far out, and the centre too.", "Densities of states are of both spins, and are converged to about 5%, except beside narrow peaks and in dips. Those at the Fermi level are averaged over about 0.1 eV, so beside a steep edge they take in its tail.", "The rest of the states lies in shells that aren't named, such as most elements' outer s, or in no orbital, as between the atoms. Most metals' empty p shells aren't projected on, so their neighbours' counts and shares take in part of that weight.", "The d shell of Sc is wide enough to take in part of the neighbours' states, so its weight in the filled states and at the Fermi level can be too high.", "These states are calculated without spin–orbit coupling, which would split In 5p and Pt 5d."], "structure": {"cell": {"a": 4.268, "b": 10.137, "c": 7.63}, "sites": [["Sc", "4c", 0, 0.0722, 0.25], ["Pt", "4c", 0, 0.7844, 0.25], ["In", "8f", 0, 0.3638, 0.0478]], "relaxed_in": "r²SCAN", "starting_structure": "a calculated one from the Alexandria database"}, "values": {"filled_shells": {"Sc 3d": {"electrons_per_atom": 1.7, "centre_eV": -1.93, "lower_mark_eV": -5.5, "upper_mark_eV": -0.2}, "Pt 5d": {"electrons_per_atom": 9.0, "centre_eV": -3.67, "lower_mark_eV": -4.9, "upper_mark_eV": -2.3}, "In 5s": {"electrons_per_atom": 1.1, "centre_eV": -6.3, "lower_mark_eV": -9.0, "upper_mark_eV": -1.9}, "In 5p": {"electrons_per_atom": 2.3, "centre_eV": -3.31, "lower_mark_eV": -7.3, "upper_mark_eV": -0.6}}, "states_at_the_fermi_level_per_eV_per_atom": 0.41, "mean_states_per_eV_per_atom_in_ranges_from_the_fermi_level": {"−1.5 to 0 eV": 0.5, "−0.3 to 0 eV": 0.48, "0 to 0.3 eV": 0.36, "0 to 1.5 eV": 0.69}, "shares_at_the_fermi_level_percent": {"Sc 3d": 48, "In 5p": 32, "Pt 5d": 9, "In 5s": 3, "the rest": 8}, "states_at_the_fermi_level_per_eV_per_atom_of_its_element": {"Sc 3d": 0.79, "Pt 5d": 0.15, "In 5s": 0.026, "In 5p": 0.26}}, "ground_state": {"method": "r²SCAN", "program": "our DFT code", "energy_above_hull_meV_per_atom": 39, "magnetic_order": "none"}, "notes_on_the_results": {"notes": ["Within 1.5 eV of the Fermi level the density of states, per eV and atom and averaged over about 0.1 eV, is highest (1.29) at +1.45 eV. Within 1.5 eV of the Fermi level it is lowest (0.32) at +0.50 eV."]}, "run_times": {"this_property": ["Our DFT code, r²SCAN single point with density of states (8 atoms, 405 k-points, 2,601-point k-mesh for the density of states): 27 s on 16 vCPUs (AMD EPYC)."]}}